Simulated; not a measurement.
{"formula": "Cu2GaSbS4", "space_group": "Pmn2_1", "property": "band gap under pressure", "method": {"name": "r²SCAN, from cells of slightly less and more volume with the shape and atoms relaxed, at 0 K", "program": "dft", "known_error": "In our tests of r²SCAN on nine mostly stiff crystals without moments, the gap's dE/d ln V was on average 1.0 eV from the measured one and its dE/dP 7 meV per GPa, though a soft crystal's error per GPa can be many times that."}, "notes": ["The slopes leave out spin–orbit coupling, which can change them.", "The remaining notes are on the crystal's structure and ground state.", "r²SCAN puts Cu's and Ag's filled d levels too high, so such a compound's gap is typically 0.6 to 1.1 eV too narrow, and can close."], "caution": "Some of these results are doubtful; see the notes after them.", "values": {"gap_slope_with_pressure_meV_per_GPa": 8.3, "gap_slope_with_log_volume_eV": -0.59, "least_direct_gap_slope_with_log_volume_eV": -0.44, "hydrostatic_bulk_modulus_GPa": 71.3}, "structure": {"cell": {"a": 7.801, "b": 6.525, "c": 6.525}, "sites": [["Cu", "4b", 0.2479, 0.1736, 0], ["Ga", "2a", 0, 0.3195, 0.4976], ["Sb", "2a", 0, 0.6622, 0.9985], ["S", "2a", 0, 0.2931, 0.8517], ["S", "2a", 0, 0.6584, 0.4285], ["S", "4b", 0.2253, 0.1476, 0.3503]], "relaxed_in": "r²SCAN", "starting_structure": "a calculated one from the Alexandria database"}, "ground_state": {"method": "r²SCAN", "program": "dft", "energy_above_hull_meV_per_atom": 113, "band_gap_eV": 0.79, "band_gap_with_spin_orbit_eV": 0.75, "magnetic_order": "none"}, "notes_on_the_results": {"notes": ["With 2% less and more volume (steps of 0.02 in ln V), and the shape and atoms relaxed, the pressure changes by +1.49 and −1.37 GPa, which is a bulk modulus of 71.3 GPa. Each 1% of volume changes a by 0.51%, b by 0.42% and c by 0.07%.", "The r²SCAN gap changes by +15 meV when squeezed and by −8 meV when stretched, so dE/d ln V is −0.59 eV and dE/dP is 8.3 meV per GPa. The two sides differ, so that slope is rough.", "The least direct gap changes by +8 meV when squeezed and by −10 meV when stretched, so its dE/d ln V is −0.44 eV and its dE/dP is 6.2 meV per GPa.", "Its elastic constants didn't settle whether the structure is mechanically stable, and these results are for it with its symmetry kept.", "A slope of under 1 eV in the volume is within the method's error, so even its sign is unsure."]}, "run_times": {"this_property": ["r²SCAN relaxation in a fixed cell, 8 runs (16 atoms, 120 k-points): from 30 s (4 steps) to 59 s (5 steps) on 16 vCPUs (Intel Xeon), summing to 5.8 min.", "r²SCAN single point with band energies, 3 runs (16 atoms, 72 k-points, bands at 50 k-points): 17 to 28 s each on 16 vCPUs (Intel Xeon), summing to 66 s.", "Together these used 1.8 vCPU-hours."]}}